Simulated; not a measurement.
{"property": "XPS core-level shifts at a defect", "host": "monoclinic ZrO₂", "formula": "ZrO2", "space_group": "P2_1/c", "defect": "Rh on a site of Zr", "symbol": "Rh_Zr(-1)", "charge": -1, "series": ["Core-level shifts of the host's atoms around a guest on a site of Zr in monoclinic ZrO₂"], "method": "Every value is calculated by DFT, and not measured, in the plane-wave PAW program VASP 6.6.1. The cell has 144 sites, on a lattice from r²SCAN in our DFT code, with one mean-value k-point, a cutoff of 410 eV and the PAW files O, Rh_pv and Zr_sv. The start is the lowest state of this charge in an earlier search of many sites, shapes and spins, in r²SCAN and HSE06. Its relaxation is in the meta-GGA r²SCAN, as a closed shell. That state's bonds, charges and core levels are used to choose at most three atoms, within 5.5 Å of the defect. On that structure, r²SCAN, the screened hybrid HSE06 and the GGA PBEsol give each one's binding energy as the difference of two total energies (ΔSCF), without and with a whole core hole. Its electron leaves the cell, the valence electrons relax, and the atoms and the other core electrons are held. The hole has no spin, and there is no spin–orbit coupling. Such an energy holds a constant of the PAW file, so only its shift is given, from a reference in the same supercell. Our own code aligns each cell with the perfect one by its far atoms' core levels, and takes out the potential of a charged defect's images, as Kumagai and Oba's point charges (Phys. Rev. B 89, 195205) in the crystal's calculated static permittivity. Bader charges are from critic2, with the smooth valence density summed in the whole density's basins, so they can differ from all-electron ones. The warm-ups start from neutral atoms' density, which in a charged cell draws a harmless warning from VASP's mixer (BRMIX).", "definitions": "A positive shift is to a higher binding energy. It's that between two peaks of one sample, with one Fermi level, in the limit of few defects. A defect that moves the Fermi level also moves all the peaks together, which isn't counted. A charged defect's own potential is counted, with no screening by free carriers or by a nearby defect of the other sign. The initial-state part is from the Kohn–Sham core level in the ground state, and the screening part is the rest, which is negative where the electrons screen the hole better than at the reference. The final state is the one that an SCF with a closed shell reached, and there are no satellites, widths or intensities. Few atoms lie beside a dilute defect, so a shift doesn't show that its peak could be seen. A small v is a vacancy.", "lab_check": "This method missed its lab check, whose mark was a mean miss of 25%. On 36 shifts of a host's atom with one or two known bonds changed, r²SCAN's mean miss was 0.63 eV, or 56% of the measured shifts' mean size (59% in HSE06 and 52% in PBEsol). Of the 34 that were measured at 0.3 eV or more, it gave 33 the right sign and 1 almost no shift, but it gave the smaller shift of Si–H in silicon the wrong sign. All are lines of O, C, Si, Ge or As, so no metal's line was checked, and none was measured at a lone defect in a bulk crystal. They are of the same bond at a surface, at an interface or in a film, where its strain, screening and charge differ. Our shift was too large in 13 of the 14 where our defect was charged (mostly O–H), and too small in 15 of the 22 where it was neutral. On 6 shifts between two forms of a guest, mostly in heavily doped or implanted samples, r²SCAN's mean miss was 2.55 eV (89%), with every sign right. Most of that miss is from two shifts in SiO₂ between forms of opposite charge, which it made about 2.5 times too large.", "known_error": "In our tests in r²SCAN, a cell about twice as large moved 35 shifts at 16 charged defects by a mean 0.02 eV (1.5% of their mean size) and at most 0.08, and 12 shifts at 6 neutral ones by a mean 0.04 eV (6%) and at most 0.15, at a deep defect in silicon. A cutoff of 600 eV with harder PAW files for the light elements moved 20 shifts by a mean 0.01 eV (0.7%). Like atoms' core levels in the perfect cells differ by up to 0.04 eV, and mostly by under 0.01, so a shift of under 0.1 eV means little. Searching 47 defects again, with three times the random moves, found a state that was over 0.1 eV lower at 5 of their 154 stable charges (3%), all in oxides.", "notes": ["Rh's own line isn't given, as this defect is the reference for Rh's other forms in this crystal."], "lines": [{"line": "O 1s", "atom": "O3", "which": "the O whose bonds the defect changes most, or one of several such, which is on or near a site of its own, 2.0 Å from the nearest part of the defect", "neighbours_in_r²SCAN": "1 Rh at 1.99 Å and 2 Zr at 2.05 to 2.09 Å", "Bader_charge_in_r²SCAN_e": -1.15, "against": "the line of O on the same kind of site in the perfect crystal", "shift_eV": {"r²SCAN": 0.1, "HSE06": 0.09, "PBEsol": 0.14}, "shift_from_the_mean_line_of_all_its_sites_eV": {"r²SCAN": -0.12, "HSE06": -0.16, "PBEsol": -0.08}, "agreement_between_methods": "The three methods don't settle the sign, as at least one is within 0.1 eV of zero. They span 0.05 eV, or 45% of their mean size.", "parts_in_r²SCAN_eV": {"initial_state": 0.34, "screening": -0.24}, "alignment_and_images_included_in_r²SCAN_eV": -0.2, "reference_sites_in_r²SCAN": [{"share": 0.5, "neighbours": "4 Zr at 2.15 to 2.27 Å", "Bader_charge_e": -1.36, "shift_from_the_mean_eV": 0.22}, {"is_this_atom's": true, "share": 0.5, "neighbours": "3 Zr at 2.05 to 2.16 Å", "Bader_charge_e": -1.3, "shift_from_the_mean_eV": -0.22}]}, {"line": "O 1s", "atom": "O8", "which": "of the O at and around the defect, the one with the largest initial-state shift, which is on or near a site of its own, 2.9 Å from the nearest part of the defect", "neighbours_in_r²SCAN": "3 Zr at 2.07 to 2.13 Å", "Bader_charge_in_r²SCAN_e": -1.3, "against": "the line of O on the same kind of site in the perfect crystal", "shift_eV": {"r²SCAN": -0.83, "HSE06": -0.88, "PBEsol": -0.81}, "shift_from_the_mean_line_of_all_its_sites_eV": {"r²SCAN": -0.61, "HSE06": -0.63, "PBEsol": -0.58}, "agreement_between_methods": "The three methods agree on the sign. They span 0.07 eV, or 8% of their mean size.", "parts_in_r²SCAN_eV": {"initial_state": -0.81, "screening": -0.02}, "alignment_and_images_included_in_r²SCAN_eV": -0.2, "reference_sites_in_r²SCAN": [{"is_this_atom's": true, "share": 0.5, "neighbours": "4 Zr at 2.15 to 2.27 Å", "Bader_charge_e": -1.36, "shift_from_the_mean_eV": 0.22}, {"share": 0.5, "neighbours": "3 Zr at 2.05 to 2.16 Å", "Bader_charge_e": -1.3, "shift_from_the_mean_eV": -0.22}]}, {"line": "Zr 3d", "atom": "Zr15", "which": "of the Zr at and around the defect, the one with the largest initial-state shift, which is on or near a site of its own, 3.6 Å from the nearest part of the defect", "neighbours_in_r²SCAN": "7 O at 2.06 to 2.30 Å", "Bader_charge_in_r²SCAN_e": 2.65, "against": "the line of Zr in the perfect crystal", "shift_eV": {"r²SCAN": -0.41, "HSE06": -0.41, "PBEsol": -0.41}, "agreement_between_methods": "The three methods agree on the sign. They span 0.00 eV, or 0% of their mean size.", "parts_in_r²SCAN_eV": {"initial_state": -0.36, "screening": -0.05}, "alignment_and_images_included_in_r²SCAN_eV": -0.19, "reference_sites_in_r²SCAN": [{"neighbours": "7 O at 2.05 to 2.27 Å", "Bader_charge_e": 2.66}]}], "structure_in_r²SCAN": {"shape": "One Rh lies 0.30 Å from a 7-fold site of Zr, with 6 O at 1.98 to 2.23 Å.", "largest_force_eV_per_Å": 0.03, "nearest_and_most_shifted_atoms": {"columns": "atom, x, y and z (Å from the defect's middle), Bader charge (e), and initial-state shift (eV; O 1s and Zr 3d) from its own site in the perfect crystal, or for one of the defect's own atoms from its reference", "rows": ["Rh1 0.000 0.000 0.000 +1.38 –", "O2 -1.702 1.014 -0.037 -1.16 +0.14", "O3 -0.712 -0.810 -1.668 -1.15 +0.34", "O4 1.128 1.454 -0.973 -1.25 +0.13", "O5 -1.030 -1.542 0.958 -1.20 -0.11", "O6 1.660 -1.208 -0.692 -1.28 -0.17", "O7 0.759 1.270 1.667 -1.27 -0.29", "O8 1.407 -1.347 2.104 -1.30 -0.81", "Zr9 -2.430 0.342 -1.940 +2.65 -0.16", "Zr10 0.526 -2.301 -2.335 +2.65 -0.14", "Zr11 2.733 0.304 -1.929 +2.66 -0.14", "Zr12 2.281 2.432 0.700 +2.65 -0.20", "O13 -1.202 1.812 -2.677 -1.30 -0.14", "Zr14 2.290 -2.686 0.704 +2.67 -0.27", "Zr15 -0.308 -2.228 2.869 +2.65 -0.36", "O16 3.525 1.002 -0.061 -1.30 -0.13", "Zr17 1.885 0.276 3.297 +2.65 -0.36", "Zr18 -2.835 2.504 0.699 +2.64 -0.27", "O19 3.153 -3.469 2.572 -1.30 -0.25"]}, "primitive_cell_Å": ["5.1534 0.0000 -0.0098", "0.0000 5.2249 0.0000", "-0.8617 0.0000 5.2606"], "supercell_matrix": [[-1, -2, -1], [1, -2, 1], [-2, 1, 1]], "nearest_image_Å": 12.5}, "run_times": ["r²SCAN relaxation in VASP, with core levels and a triplet's single point (144 atoms): 1,517 s on 16 vCPUs (AMD EPYC).", "r²SCAN relaxation of the perfect cell in VASP, with core levels and Bader charges (144 atoms): 405 s on 16 vCPUs (AMD EPYC).", "r²SCAN single point in VASP, and its Bader charges in critic2, 2 runs (144 atoms): 312 to 344 s each on 16 vCPUs (AMD EPYC, Intel Xeon).", "r²SCAN single points without a core hole and with each, in VASP, from a semilocal warm-up, 3 runs (144 atoms): 577 to 2,069 s each on 16 vCPUs (AMD EPYC).", "HSE06 single point without a core hole, in VASP, from a semilocal warm-up, 2 runs (144 atoms): 1,351 to 1,485 s each on 16 vCPUs (AMD EPYC).", "HSE06 single point with a core hole, in VASP, from a semilocal warm-up, 6 runs (144 atoms): 1,053 to 1,424 s each on 16 vCPUs (AMD EPYC, Intel Xeon).", "PBEsol single points without a core hole and with each, in VASP, from a semilocal warm-up, 3 runs (144 atoms): 239 to 523 s each on 16 vCPUs (AMD EPYC).", "PBEsol single point without a core hole, in VASP, from a semilocal warm-up (144 atoms): 140 s on 16 vCPUs (AMD EPYC)."]}